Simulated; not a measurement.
{"formula": "ScNi6Al6", "space_group": "Immm", "property": "Bader charges", "method": {"name": "r²SCAN, with Bader's analysis of the density", "program": "our DFT code", "known_error": "In our tests on over 100 crystals, our DFT code's and VASP's mean charges of an element differed by 0.01 e in the median, and by about 0.3 e at most, in perchlorates, where our DFT code's match a calculation with all the electrons."}, "notes": ["Sites are numbered by element in the order of the structure's list, and are given only where an element's atoms differ by 0.05 e or more.", "A Bader charge is not an oxidation state: in a salt it's usually smaller, and in an alloy it also counts how the atoms share the space.", "Our own script averages the atoms' charges, and gives any maximum of the density on a bond between two like atoms of a non-metal or metalloid to those atoms.", "Electrons between the atoms, as in an electride, count as an atom's unless the density has a maximum there."], "caution": "The crystal's structure or ground state is in some doubt; see the notes after the results.", "values": {"mean_charges_e": {"Sc": 1.52, "Ni": -1.63, "Al": 1.38}, "charges_of_unlike_sites_e": {"Ni1": -1.49, "Ni2": -1.7, "Al1": 1.17, "Al2": 1.44, "Al3": 1.53}, "mean_basin_volumes_Å3": {"Sc": 10.9, "Ni": 17.5, "Al": 8.7}}, "structure": {"cell": {"a": 4.867, "b": 8.175, "c": 8.463}, "sites": [["Sc", "2a", 0, 0, 0], ["Ni", "4h", 0, 0.2659, 0.5], ["Ni", "8k", 0.25, 0.25, 0.25], ["Al", "4g", 0, 0.3366, 0], ["Al", "4i", 0, 0, 0.3446], ["Al", "4j", 0.5, 0, 0.1869]], "relaxed_in": "r²SCAN", "starting_structure": "a calculated one from the Alexandria database"}, "ground_state": {"method": "r²SCAN", "program": "our DFT code", "energy_above_hull_meV_per_atom": 61, "magnetic_order": "ferromagnetic", "kind_of_order_is_decided_in_this_method": false}, "notes_on_the_results": {"notes": ["The remaining notes are on the crystal's structure and ground state.", "The magnetic order is undecided, since the lowest states are too close to rank with confidence. DFT often gives a metal weak moments that the real one lacks, so this one's may not be real."]}, "run_times": {"this_property": ["Our DFT code, r²SCAN single point with Bader charges (13 atoms, 540 k-points, spin-polarised): 67 s on 16 vCPUs (AMD EPYC)."]}}